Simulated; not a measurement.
{"formula": "Gd2TiO5", "space_group": "P2_1/c", "property": "Mössbauer parameters", "of": {"nucleus": "155Gd"}, "method": {"name": "r²SCAN", "program": "dft", "known_error": "In our tests its isomer shifts missed 17 measured ones by 0.02 mm/s on average, of a range of 0.7."}, "notes": ["The parameters are for atoms at rest. Velocities are for the γ ray of 86.5 keV. The coupling is eQVzz, for the ground level's tabulated quadrupole moment Q of +1270 mb (Stone, IAEA, INDC(NDS)-0833, 2021). A site's number counts its element's sites in the structure's order.", "The isomer shift is against a source in SmPd₃, from the density at the nucleus by a straight line that is fitted to the measured shifts of 17 sites. Thirteen of those sites are in closely related silicides, and none is in an oxide. In our tests on three metals, Vzz was 0.4 to 1.6 times the measured one.", "Spin–orbit coupling is left out, which can move the gradients at and beside Gd. In our tests it moved some heavy elements' by next to nothing, and Bi's in Bi₂Se₃ by over half.", "The gradients are those of the magnetic state, whose order, uneven filling of the orbitals or slight distortion can give a site a gradient or an asymmetry that the structure's symmetry forbids.", "Where the asymmetry is near 1, the signs and Vzz's axis say little.", "The remaining notes are on the crystal's structure and ground state.", "In a wide-gap oxide of Ti, V, Nb, Ta, Mo or W, the gap in r²SCAN is typically 0 to 15% below the measured edge of absorption, by our tests.", "r²SCAN can choose the wrong magnetic order, or give one to a crystal that really has none."], "caution": "The crystal's structure or ground state is in some doubt; see the notes after the results.", "structure": {"cell": {"a": 9.495, "b": 7.067, "c": 6.916, "beta": 97.53}, "sites": [["Gd", "4e", 0.0316, 0.1194, 0.228], ["Gd", "4e", 0.3489, 0.1442, 0.9716], ["Ti", "4e", 0.2992, 0.6027, 0.9733], ["O", "4e", 0.1035, 0.1198, 0.9134], ["O", "4e", 0.107, 0.6439, 0.9638], ["O", "4e", 0.2803, 0.0711, 0.2722], ["O", "4e", 0.3604, 0.0697, 0.653], ["O", "4e", 0.4042, 0.6815, 0.4821]], "relaxed_in": "r²SCAN", "starting_structure": "a calculated one from the Alexandria database"}, "values": {"sites": {"Gd1": {"isomer_shift_mm_per_s": 0.56, "quadrupole_coupling_mm_per_s": -9.58, "Vzz_1e21_V_per_m2": -21.8, "asymmetry": 0.38, "Vzz_axis": "at 16° to its shortest bond (to O)"}, "Gd2": {"isomer_shift_mm_per_s": 0.53, "quadrupole_coupling_mm_per_s": -4.25, "Vzz_1e21_V_per_m2": -9.65, "asymmetry": 0.81, "Vzz_axis": "at 24° to its shortest bond (to O)"}}, "mean_isomer_shift_mm_per_s": 0.54}, "ground_state": {"method": "r²SCAN", "program": "dft", "energy_above_hull_meV_per_atom": 48, "magnetic_order": "antiferromagnetic", "kind_of_order_is_decided_in_this_method": false}, "notes_on_the_results": {"notes": ["No hyperfine field is given, since in our tests at Eu and Gd its contact part was 3 to 8 times the whole measured field.", "The remaining notes are on the crystal's structure and ground state.", "The crystal lies 48 meV per atom above another structure of this formula, one from the Materials Project in space group Pnma.", "The magnetic order is undecided, since the lowest states are too close to rank with confidence."]}, "run_times": {"this_property": ["r²SCAN single point with electric field gradients (32 atoms, 90 k-points, spin-polarised): 2.3 min on 16 vCPUs (AMD EPYC)."]}}